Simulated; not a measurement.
{"series": "Adatoms on monolayer BiOCl", "what_changes": "what is put in", "about": "These values are gathered from the members' own records, and the series may have further members that aren't given here. A pair of members is compared in the methods that have both. The methods disagree on it if two put it in opposite orders, each by more than any stated margin, and it's otherwise too close to tell if one is within that margin. Signs are counted likewise. A percentage is null where the mean size is within the margin. Agreement between methods doesn't show that they're right.", "quantities": [{"quantity": "the neutral defect's formation energy, with every element from its own phase, in eV", "methods_and_checks": ["Plane-wave DFT, of single defects or pairs in free-standing monolayers, in cells of 72 to 252 sites at Γ, with no spin–orbit coupling. Each charge's lowest shape and spin was searched for, and charged cells are corrected to a lone defect. HSE06, r²SCAN+rVV10 and rev-vdW-DF2 are relaxed on their own lattices. The screened hybrid, whose exact exchange follows the sheet's screening, is a single point on HSE06's structure. X_Y is X on a site of Y, v a vacancy, ad an adatom and i an interstitial. The levels missed their lab check, by about 15% of the gap against 12 that were measured on substrates, and ordered those no better than chance. HSE06's type of doping was right in 24 of 26 cases. No formation energy was checked against a measurement."], "members": [{"member": "H_ad", "note": "At the charge 0, r²SCAN+rVV10 has another shape or spin than HSE06, and rev-vdW-DF2 starts from that. At the charge 0 the same atoms were 1.0 eV lower as another defect, in HSE06, which isn't counted.", "HSE06": 2.26, "r²SCAN+rVV10": 2.2, "rev-vdW-DF2": 2.31}, {"member": "O_ad", "note": "At the charge 0 the same atoms were 1.6 eV lower as another defect, in HSE06, which isn't counted.", "HSE06": 2.47, "r²SCAN+rVV10": 2.39, "rev-vdW-DF2": 2.15}, {"member": "F_ad", "note": "At the charge 0 the same atoms were 0.7 eV lower as another defect, in HSE06, which isn't counted.", "HSE06": 0.21, "r²SCAN+rVV10": -0.19, "rev-vdW-DF2": -0.19}, {"member": "Cl_ad", "HSE06": 1.09, "r²SCAN+rVV10": 0.83, "rev-vdW-DF2": 0.84}, {"member": "Ni_ad", "note": "Its reservoir is a metal that HSE06 suits poorly.", "HSE06": 1.43, "r²SCAN+rVV10": 1.87, "rev-vdW-DF2": 1.6}, {"member": "Sb_ad", "note": "At the charge 0, r²SCAN+rVV10 has another shape or spin than HSE06, and rev-vdW-DF2 starts from that.", "HSE06": 2.47, "r²SCAN+rVV10": 2.57, "rev-vdW-DF2": 2.67}, {"member": "Au_ad", "note": "A carrier spreads over the cell, so this value depends on the cell's size. In r²SCAN+rVV10 it moves by +0.55 eV from Γ to the zone's boundary. At the charge 0 the same atoms were 0.1 eV lower as another defect, in HSE06, which isn't counted.", "HSE06": 2.67, "r²SCAN+rVV10": 2.99, "rev-vdW-DF2": 2.47}], "agreement": {"margin": 0.1, "all methods": {"on_each_member's_sign": {"agree": 6, "disagree": 1}, "on_each_pair's_order": {"agree": 18, "disagree": 2, "too_close_to_tell": 1}}, "r²SCAN+rVV10 against HSE06": {"on_each_member's_sign": {"agree": 6, "disagree": 1}, "on_each_pair's_order": {"agree": 20, "disagree": 0, "too_close_to_tell": 1}, "mean_difference": 0.00857, "mean_absolute_difference_as_percent_of_the_mean_size": 13.2, "mean_absolute_difference_in_changes_between_members_as_percent_of_their_mean_size": 34.5}, "rev-vdW-DF2 against HSE06": {"on_each_member's_sign": {"agree": 6, "disagree": 1}, "on_each_pair's_order": {"agree": 18, "disagree": 2, "too_close_to_tell": 1}, "mean_difference": -0.107, "mean_absolute_difference_as_percent_of_the_mean_size": 12.6, "mean_absolute_difference_in_changes_between_members_as_percent_of_their_mean_size": 27.5}}}, {"quantity": "the (+1/0) level, in eV above the middle of each method's own gap", "methods_and_checks": ["Plane-wave DFT, of single defects or pairs in free-standing monolayers, in cells of 72 to 252 sites at Γ, with no spin–orbit coupling. Each charge's lowest shape and spin was searched for, and charged cells are corrected to a lone defect. HSE06, r²SCAN+rVV10 and rev-vdW-DF2 are relaxed on their own lattices. The screened hybrid, whose exact exchange follows the sheet's screening, is a single point on HSE06's structure. X_Y is X on a site of Y, v a vacancy, ad an adatom and i an interstitial. The levels missed their lab check, by about 15% of the gap against 12 that were measured on substrates, and ordered those no better than chance. HSE06's type of doping was right in 24 of 26 cases. No formation energy was checked against a measurement."], "members": [{"member": "H_ad", "note": "Its atoms didn't stay as named."}, {"member": "O_ad", "note": "Its atoms didn't stay as named."}, {"member": "F_ad", "note": "HSE06's gap is 3.77 eV. At the charge +1 the same atoms were 0.8 eV lower as another defect, in r²SCAN+rVV10, which isn't counted. At the charge 0 the same atoms were 0.7 eV lower as another defect, in HSE06, which isn't counted. In HSE06 the charge 0 is never the lowest (negative U).", "HSE06": -0.94, "screened hybrid": -1.01, "r²SCAN+rVV10": -1.23, "rev-vdW-DF2": -1.19}, {"member": "Cl_ad", "note": "HSE06's gap is 3.77 eV. At the charge +1 the same atoms were 1.3 eV lower as another defect, in HSE06, which isn't counted.", "HSE06": -1.53, "screened hybrid": -1.58}, {"member": "Ni_ad", "note": "HSE06's gap is 3.77 eV.", "HSE06": 1.08, "screened hybrid": 1.01, "r²SCAN+rVV10": 0.25, "rev-vdW-DF2": -0.08}, {"member": "Sb_ad", "note": "HSE06's gap is 3.77 eV. At the charge +1, r²SCAN+rVV10 has another shape or spin than HSE06, and rev-vdW-DF2 starts from that. At the charge 0, r²SCAN+rVV10 has another shape or spin than HSE06, and rev-vdW-DF2 starts from that.", "HSE06": 0.68, "screened hybrid": 0.5, "r²SCAN+rVV10": 0.51, "rev-vdW-DF2": 0.67}, {"member": "Au_ad", "note": "HSE06's gap is 3.77 eV. A carrier spreads over the cell, so this is a shallow, band-like level whose depth is mostly set by the cell's size, above all in the screened hybrid. In r²SCAN+rVV10 it moves by +0.55 eV from Γ to the zone's boundary. At the charge 0 the same atoms were 0.1 eV lower as another defect, in HSE06, which isn't counted. In HSE06 the charge 0 is never the lowest (negative U).", "HSE06": 1.73, "screened hybrid": 1.87, "r²SCAN+rVV10": 1.46, "rev-vdW-DF2": 1.25}], "agreement": {"margin": 0.1, "all methods": {"on_each_member's_sign": {"agree": 4, "disagree": 0, "too_close_to_tell": 1}, "on_each_pair's_order": {"agree": 9, "disagree": 1}}, "screened hybrid against HSE06": {"on_each_member's_sign": {"agree": 5, "disagree": 0}, "on_each_pair's_order": {"agree": 10, "disagree": 0}, "mean_difference": -0.046, "mean_absolute_difference_as_percent_of_the_mean_size": 8.6, "mean_absolute_difference_in_changes_between_members_as_percent_of_their_mean_size": 7.7}, "r²SCAN+rVV10 against HSE06": {"on_each_member's_sign": {"agree": 4, "disagree": 0}, "on_each_pair's_order": {"agree": 5, "disagree": 1}, "mean_difference": -0.39, "mean_absolute_difference_as_percent_of_the_mean_size": 35.2, "mean_absolute_difference_in_changes_between_members_as_percent_of_their_mean_size": 23.8}, "rev-vdW-DF2 against HSE06": {"on_each_member's_sign": {"agree": 3, "disagree": 0, "too_close_to_tell": 1}, "on_each_pair's_order": {"agree": 5, "disagree": 1}, "mean_difference": -0.475, "mean_absolute_difference_as_percent_of_the_mean_size": 42.9, "mean_absolute_difference_in_changes_between_members_as_percent_of_their_mean_size": 43.8}}}, {"quantity": "the (0/-1) level, in eV above the middle of each method's own gap", "methods_and_checks": ["Plane-wave DFT, of single defects or pairs in free-standing monolayers, in cells of 72 to 252 sites at Γ, with no spin–orbit coupling. Each charge's lowest shape and spin was searched for, and charged cells are corrected to a lone defect. HSE06, r²SCAN+rVV10 and rev-vdW-DF2 are relaxed on their own lattices. The screened hybrid, whose exact exchange follows the sheet's screening, is a single point on HSE06's structure. X_Y is X on a site of Y, v a vacancy, ad an adatom and i an interstitial. The levels missed their lab check, by about 15% of the gap against 12 that were measured on substrates, and ordered those no better than chance. HSE06's type of doping was right in 24 of 26 cases. No formation energy was checked against a measurement."], "members": [{"member": "H_ad", "note": "HSE06's gap is 3.77 eV. At the charge 0, r²SCAN+rVV10 has another shape or spin than HSE06, and rev-vdW-DF2 starts from that. At the charge 0 the same atoms were 1.0 eV lower as another defect, in HSE06, which isn't counted.", "HSE06": -0.06, "screened hybrid": -0.01, "r²SCAN+rVV10": 0.1, "rev-vdW-DF2": 0.1}, {"member": "O_ad", "note": "HSE06's gap is 3.77 eV. At the charge 0 the same atoms were 1.6 eV lower as another defect, in HSE06, which isn't counted. At the charge -1 the same atoms were 0.7 eV lower as another defect, in r²SCAN+rVV10's rough search, which isn't counted.", "HSE06": -0.04, "screened hybrid": -0.21, "r²SCAN+rVV10": -0.16, "rev-vdW-DF2": 0.28}, {"member": "F_ad", "note": "HSE06's gap is 3.77 eV. At the charge 0 the same atoms were 0.7 eV lower as another defect, in HSE06, which isn't counted. In HSE06 the charge 0 is never the lowest (negative U).", "HSE06": -1.42, "screened hybrid": -1.39, "r²SCAN+rVV10": -1.27, "rev-vdW-DF2": -1.07}, {"member": "Cl_ad", "note": "HSE06's gap is 3.77 eV. At the charge -1, r²SCAN+rVV10 has another shape or spin than HSE06, and rev-vdW-DF2 starts from that.", "HSE06": -0.62, "screened hybrid": -0.54, "r²SCAN+rVV10": -0.57, "rev-vdW-DF2": -0.4}, {"member": "Ni_ad", "note": "No such level was found in or near the gap."}, {"member": "Sb_ad", "note": "HSE06's gap is 3.77 eV. At the charge 0, r²SCAN+rVV10 has another shape or spin than HSE06, and rev-vdW-DF2 starts from that. At the charge -1 the same atoms were 0.7 eV lower as another defect, in r²SCAN+rVV10's rough search, which isn't counted.", "HSE06": 1.13, "screened hybrid": 1.23, "r²SCAN+rVV10": 1.27, "rev-vdW-DF2": 1.32}, {"member": "Au_ad", "note": "HSE06's gap is 3.77 eV. A carrier spreads over the cell at one of the two charges, so this value depends on the cell's size. In r²SCAN+rVV10 it moves by -0.55 eV from Γ to the zone's boundary. At the charge -1, r²SCAN+rVV10 has another shape or spin than HSE06, and rev-vdW-DF2 starts from that. At the charge 0 the same atoms were 0.1 eV lower as another defect, in HSE06, which isn't counted. At the charge -1 the same atoms were 1.0 eV lower as another defect, in r²SCAN+rVV10's rough search, which isn't counted. In HSE06 the charge 0 is never the lowest (negative U).", "HSE06": 0.55, "screened hybrid": 0.51, "r²SCAN+rVV10": 0.78, "rev-vdW-DF2": 1.03}], "agreement": {"margin": 0.1, "all methods": {"on_each_member's_sign": {"agree": 4, "disagree": 1, "too_close_to_tell": 1}, "on_each_pair's_order": {"agree": 14, "disagree": 1}}, "screened hybrid against HSE06": {"on_each_member's_sign": {"agree": 4, "disagree": 0, "too_close_to_tell": 2}, "on_each_pair's_order": {"agree": 14, "disagree": 0, "too_close_to_tell": 1}, "mean_difference": 0.00833, "mean_absolute_difference_as_percent_of_the_mean_size": 12.3, "mean_absolute_difference_in_changes_between_members_as_percent_of_their_mean_size": 10.6}, "r²SCAN+rVV10 against HSE06": {"on_each_member's_sign": {"agree": 4, "disagree": 0, "too_close_to_tell": 2}, "on_each_pair's_order": {"agree": 14, "disagree": 0, "too_close_to_tell": 1}, "mean_difference": 0.102, "mean_absolute_difference_as_percent_of_the_mean_size": 22.3, "mean_absolute_difference_in_changes_between_members_as_percent_of_their_mean_size": 12.8}, "rev-vdW-DF2 against HSE06": {"on_each_member's_sign": {"agree": 4, "disagree": 0, "too_close_to_tell": 2}, "on_each_pair's_order": {"agree": 14, "disagree": 0, "too_close_to_tell": 1}, "mean_difference": 0.287, "mean_absolute_difference_as_percent_of_the_mean_size": 45.0, "mean_absolute_difference_in_changes_between_members_as_percent_of_their_mean_size": 13.4}}}]}